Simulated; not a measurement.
{"formula": "AgPdO2", "space_group": "P2/m", "property": "Seebeck coefficient against doping and temperature", "of": {"carriers": "holes"}, "method": {"name": "Boltzmann equation at a constant relaxation time, on r²SCAN's bands with spin–orbit coupling", "program": "The DFT code and BoltzTraP2 26.3.1", "known_error": "In our tests on 18 doped crystals with gaps under 1 eV in r²SCAN, it missed 76 measured coefficients by 24 μV/K in the median, and nine in ten by under 100."}, "notes": ["BoltzTraP2 interpolated the bands from 470 k-points that symmetry leaves distinct, and misses further points near the edges by about 1 meV.", "The undoped values hang on the gap, and the coefficient above all on the assumption that electrons and holes have the same relaxation time.", "Each mass is that of one parabolic band with as many holes and the same conductivity or Seebeck coefficient. Those are of the holes alone, and count the undoped crystal's own among them.", "The values without an axis are for grains of all orientations side by side. In so low a symmetry the axes are the conductivity's principal ones, which are found anew at each doping and temperature.", "While one sign of carrier conducts, the coefficient depends on how the relaxation time changes with energy, and not on its length. The second set of values has scattering in proportion to the density of states, which in doped crystals missed measurements by more, nearly always falling short, and sometimes had the wrong sign.", "Doping only moves the Fermi level in the static crystal's bands, which is crude at 10²¹ per cm³. Phonon drag and polarons are left out, and whether the crystal can be so doped or so heated isn't calculated.", "The remaining notes are on the crystal's structure and ground state.", "r²SCAN puts Cu's and Ag's filled d levels too high, so such a compound's gap is typically 0.8 to 1.5 eV too narrow, and can close."], "caution": "Some of these results are doubtful; see the notes after them.", "values": {"net_doping_per_cm3": [1e+18, 1e+19, 1e+20, 1e+21], "seebeck_coefficient_microvolt_per_K": {"300 K": [223, 404, 223, 74], "600 K": [-116, -43, 252, 130], "900 K": [-114, -102, 25, 162]}, "seebeck_coefficient_with_scattering_by_density_of_states_microvolt_per_K": {"300 K": [71, 333, 167, 37], "600 K": [-211, -169, 148, 73], "900 K": [-178, -174, -110, 84]}, "seebeck_coefficient_by_axis_microvolt_per_K": {"best conducting": {"300 K": [197, 393, 214, 72], "600 K": [-141, -71, 242, 133], "900 K": [-133, -123, 1, 166]}, "second": {"300 K": [191, 414, 230, 74], "600 K": [-157, -82, 261, 123], "900 K": [-150, -140, -5, 153]}, "third": {"300 K": [379, 418, 232, 78], "600 K": [84, 143, 260, 136], "900 K": [46, 59, 143, 168]}}, "conductivity_over_relaxation_time_1e18_per_ohm_m_s": {"300 K": [0.036, 0.21, 2.0, 18], "600 K": [1.1, 1.0, 2.0, 16], "900 K": [4.1, 4.0, 3.7, 13]}, "conductivity_over_relaxation_time_by_axis_1e18_per_ohm_m_s": {"best conducting": {"300 K": [0.056, 0.31, 3.0, 25], "600 K": [1.6, 1.5, 2.8, 22], "900 K": [6.4, 6.2, 5.6, 19]}, "second": {"300 K": [0.036, 0.2, 2.0, 19], "600 K": [1.1, 1.0, 2.0, 16], "900 K": [4.1, 4.0, 3.5, 13]}, "third": {"300 K": [0.017, 0.11, 1.1, 10], "600 K": [0.42, 0.45, 1.1, 9.0], "900 K": [1.7, 1.7, 2.0, 7.7]}}, "undoped_seebeck_coefficient_microvolt_per_K": {"300 K": -186, "600 K": -124, "900 K": -115}, "undoped_seebeck_coefficient_with_scattering_by_density_of_states_microvolt_per_K": {"300 K": -293, "600 K": -215, "900 K": -178}, "undoped_seebeck_coefficient_by_axis_microvolt_per_K": {"best conducting": {"300 K": -209, "600 K": -148, "900 K": -135}, "second": {"300 K": -256, "600 K": -164, "900 K": -151}, "third": {"300 K": 141, "600 K": 77, "900 K": 45}}, "undoped_conductivity_over_relaxation_time_1e18_per_ohm_m_s": {"300 K": 0.035, "600 K": 1.1, "900 K": 4.1}, "undoped_conductivity_over_relaxation_time_by_axis_1e18_per_ohm_m_s": {"best conducting": {"300 K": 0.055, "600 K": 1.7, "900 K": 6.4}, "second": {"300 K": 0.037, "600 K": 1.1, "900 K": 4.1}, "third": {"300 K": 0.012, "600 K": 0.42, "900 K": 1.7}}, "undoped_carriers_of_each_sign_per_cm3": {"300 K": 5.6e+17, "600 K": 1.9e+19, "900 K": 8e+19}, "fermi_level_below_the_valence_band_top_eV": {"300 K": [-0.11, -0.05, 0.01, 0.14], "600 K": [-0.14, -0.13, -0.05, 0.11], "900 K": [-0.16, -0.15, -0.11, 0.07]}, "conductivity_mass_in_electron_masses": {"300 K": [1.4, 1.4, 1.4, 1.6], "600 K": [1.6, 1.6, 1.6, 1.8], "900 K": [1.9, 1.9, 2.0, 2.2]}, "seebeck_mass_in_electron_masses": {"300 K": [2.5, 2.5, 2.5, 2.5], "600 K": [2.5, 2.5, 2.5, 2.5], "900 K": [2.5, 2.5, 2.5, 2.5]}, "highest_power_factor_over_relaxation_time_1e10_W_per_m_K2_s": {"300 K": 12, "600 K": 27, "900 K": 34}, "doping_at_that_power_factor_per_cm3": {"300 K": 3e+20, "600 K": 7e+20, "900 K": 1e+21}, "seebeck_coefficient_at_that_power_factor_microvolt_per_K": {"300 K": 137, "600 K": 154, "900 K": 162}, "gap_of_these_bands_eV": 0.26}, "structure": {"cell": {"a": 6.205, "b": 3.021, "c": 6.338, "beta": 117.28}, "sites": [["Ag", "1a", 0, 0, 0], ["Ag", "1c", 0, 0, 0.5], ["Pd", "1d", 0.5, 0, 0], ["Pd", "1h", 0.5, 0.5, 0.5], ["O", "2m", 0.2626, 0, 0.3585], ["O", "2n", 0.4025, 0.5, 0.7635]], "relaxed_in": "r²SCAN", "starting_structure": "a calculated one from the Materials Project"}, "ground_state": {"method": "r²SCAN", "program": "dft", "energy_above_hull_meV_per_atom": 0, "magnetic_order": "none"}, "notes_on_the_results": {"notes": ["The undoped crystal's own electrons and holes change the coefficient by 10 μV/K or more up to 10¹⁸ per cm³ at 300 K, up to 10²⁰ at 600 K and up to 10²¹ at 900 K, and the second set's often at heavier doping and lower temperature too. Those values, of which some even have their sign reversed, hang on the gap, and on giving electrons and holes the same relaxation time. r²SCAN usually makes a gap too narrow. HSE06 gives these bands a gap of 1.23 eV.", "The bands have a gap of 0.26 eV, against a gap of 0.25 eV without spin–orbit coupling.", "Within 0.3 eV of their top, the valence bands have maxima at the zone-boundary point k = (0.5, 0.5, 0) (one valley), at Γ (one valley, 0.02 eV lower) and at the zone-boundary point k = (0, 0.5, 0) (one valley, 0.21 eV lower). Here k is in the reciprocal axes of the conventional cell. Valleys with a barrier of under 15 meV between them count as one.", "The highest power factor is sought among the dopings of 10¹⁷ to 10²¹ per cm³ that give the coefficient the carriers' own sign, and leave the Fermi level within 0.5 eV of the gap. At 900 K it is still rising at one of those limits.", "The remaining notes are on the crystal's structure and ground state.", "Learned potentials relaxed some other structures of this formula and put them higher, and DFT didn't calculate them, so one may still be lower."]}, "run_times": {"this_property": ["r²SCAN+SOC single point with band energies, 3 runs (8 atoms, 168 k-points): from 18 s (bands at 138 k-points) to 29 s (bands at 263 k-points) on 16 vCPUs (Intel Xeon), summing to 76 s.", "BoltzTraP2, band interpolation and Boltzmann transport (8 atoms, 6 bands, 470 irreducible k-points): 8 s on 4 vCPUs (AMD EPYC).", "BoltzTraP2, band interpolation and search for valleys (8 atoms, 6 bands, 470 irreducible k-points): 5 s on 4 vCPUs (AMD EPYC).", "Together these used 21 vCPU-minutes."]}}